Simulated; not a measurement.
{"formula": "K3Na2SnP3", "space_group": "Cmce", "property": "point defect", "of": {"defect": "P vacancy", "site": ["P", "16g", 0.1583, 0.2205, 0.604]}, "method": {"name": "DD-RSH-CAM supercell at one k-point, with the atoms held where r²SCAN+rVV10 left them after a search in PBEsol, and corrected for its size", "program": "VASP 6.6.1, with our DFT code for the band gap and the permittivities, and pydefect 0.10.1 for the correction", "known_error": "Seven anion vacancies' levels were 0.2 eV from measured ones on average."}, "notes": ["Charges from +3 to −3 were calculated, in a supercell of 72 atoms whose images lie 10.5 Å apart. There, at one mean-value k-point, away from Γ, VASP relaxed 16 defect structures with PBEsol, and then, with r²SCAN+rVV10, the best at each charge that the defect held. A relaxation stops, often at its first step in the second functional, once it is predicted to gain under 4 meV more in the first or 8 meV in the second, and that gain is counted. One that runs out of steps may have up to 50 meV left. The size correction (after Kumagai and Oba) uses a static permittivity of 8.6 to 13.2 by axis. Of two sites it is on the one that is lowest at a charge of +3, by 0.27 eV in PBEsol. Its other charges were started only there, and on another site its levels may differ.", "The remaining notes are on the crystal's structure and ground state.", "The gap in r²SCAN+rVV10 is typically 20 to 30% too narrow, by our tests."], "caution": "Some of these results are doubtful; see the notes after them.", "values": {"host_band_gap_eV": 2.26, "stable_charges": [2, 1, 0], "further_charges_may_be_stable": true, "transition_levels": [{"charges": "+2/+1", "above_valence_band_eV": 0.31, "below_conduction_band_eV": 1.95}, {"charges": "+1/0", "above_valence_band_eV": 1.76, "below_conduction_band_eV": 0.5}]}, "structure": {"cell": {"a": 19.827, "b": 6.617, "c": 14.904}, "sites": [["K", "8f", 0, 0.2359, 0.1802], ["K", "16g", 0.1673, 0.228, 0.8239], ["Na", "8d", 0.0808, 0, 0], ["Na", "8d", 0.2446, 0, 0], ["Sn", "8d", 0.4114, 0, 0], ["P", "8f", 0, 0.2043, 0.407], ["P", "16g", 0.1583, 0.2205, 0.604]], "relaxed_in": "r²SCAN+rVV10", "starting_structure": "a calculated one from the Materials Project"}, "ground_state": {"method": "r²SCAN+rVV10", "program": "our DFT code", "energy_above_hull_meV_per_atom": 0, "magnetic_order": "none"}, "notes_on_the_results": {"notes": ["VASP then ran DD-RSH-CAM on five of the defect's structures and on the perfect cell, with the atoms held. Those are the states that were stable in r²SCAN or might become so, and the hybrid hasn't tested any other charge. The valence-band top is the perfect cell's highest level, moved by r²SCAN's step from its k-point to the true top, and the gap of 2.3 eV is DD-RSH-CAM's by our DFT code. These values leave out spin–orbit coupling, which hardly changes the ground state's gap. DD-RSH-CAM's share of exact exchange falls from 100% at short range to 18% at long range, which is the inverse of the crystal's electronic permittivity, and is half way between at 0.4 Å.", "As the Fermi level rises through the gap, the defect's charge seems to go from +2 to +1, then 0. (+2/+1) lies 0.31 eV above the valence-band top and 1.95 eV below the conduction-band bottom. (+1/0) lies 1.76 eV above the valence-band top and 0.50 eV below the conduction-band bottom. No negative state was found to be stable in the gap (though the crossing (0/−1) lies only 0.18 eV inside the conduction band).", "Counting from the valence-band top, the study from r²SCAN+rVV10's energies, in HSE06's gap of 1.8 eV, has (+2/+1) at 0.02 eV; (+1/0) at 1.44 eV. That puts (+2/+1) 1.81 eV and (+1/0) 0.38 eV below HSE06's conduction-band bottom.", "At a charge of +2, with one unpaired electron and 81% of the atoms' spin on three P and one Sn, its nearest Sn (at first 2.54 Å away) moves about 0.15 Å outwards, and its 3 nearest Na (at first 2.86 to 2.96 Å away) move about 0.15 Å outwards. At a charge of +1, its nearest Sn (at first 2.54 Å away) moves about 0.1 Å inwards, and its 3 nearest Na (at first 2.86 to 2.96 Å away) move about 0.1 Å outwards. At a charge of 0, with one unpaired electron and 46% of the atoms' spin on three K and one Sn, its nearest Sn (at first 2.54 Å away) moves about 0.05 Å inwards, and its 3 nearest Na (at first 2.86 to 2.96 Å away) move about 0.05 Å outwards.", "The study in r²SCAN has these doubts, which the hybrid hasn't tested. A separate search, for the crystal's doping limits, found this defect lower, with a formation energy at the valence-band top of 2.29 eV at a charge of −1, though perhaps on another site. So a stable charge or a level may be missing or wrong here."]}, "run_times": {"this_property": ["Our DFT code, r²SCAN DFPT permittivity and Born charges with their ground state (36 atoms, 45 k-points, further k-points of its own for the field's response): 3.0 min on 16 vCPUs (Intel Xeon).", "Our DFT code, RPA@r²SCAN dielectric matrix at one q-point with its ground state (36 atoms, 3 k-points, 4,078 empty bands, 100 eV screening cutoff): 8.9 min on 16 vCPUs (Intel Xeon).", "Our DFT code, DD-RSH-CAM single point (36 atoms, 6 k-points): 2.1 min on 32 vCPUs (Intel Xeon).", "Our DFT code, DD-RSH-CAM's screened stand-in single point with band energies (36 atoms, 6 k-points, bands at 2 k-points): 2.5 min on 32 vCPUs (Intel Xeon).", "Our DFT code, r²SCAN single point (36 atoms, 12 k-points): 25 s on 4 vCPUs (AMD EPYC).", "Our DFT code, r²SCAN single point (36 atoms, 48 k-points): 17 s on 16 vCPUs (AMD EPYC).", "Our DFT code, r²SCAN single point with band energies, 3 runs (36 atoms): from 10 s (24 k-points, bands at 4 k-points) to 27 s (12 k-points, bands at 59 k-points) on 16 vCPUs (AMD EPYC), summing to 57 s.", "Our DFT code, HSE06 single point with band energies (36 atoms, 6 k-points, bands at 2 k-points): 2.8 min on 32 vCPUs (Intel Xeon).", "Our DFT code, r²SCAN DFPT Γ-point phonons, permittivity and Born charges with their ground state (36 atoms, 16 k-points, further k-points of its own for the field's response): 3.0 min on 16 vCPUs (AMD EPYC).", "pydefect, finite-size charge corrections, 24 runs: 2 to 3 s each on 4 vCPUs, summing to 54 s.", "Its runs, timed or not, include those on the perfect crystal, and the semilocal search for the defect's structures."]}}